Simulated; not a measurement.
{"film": "amorphous InGaZnO₄ (cooled at 270 K/ps)", "defect": "one added H", "series": "Added H atoms in amorphous InGaZnO₄ (cooled at 270 K/ps), from site to site", "method": "Plane-wave PAW DFT in our DFT code, at the one k-point (¼, ¼, ¼) and at the film's own fixed lattice. r²SCAN found the structures, with the middle of a smooth cutoff at 330 eV in the searches and then at 540 eV. HSE06, DD-PBE0 and HISS are single points at those structures, at 510 eV. DD-PBE0 has 1/ε∞ = 0.279 of exact exchange, by the film's calculated ε∞, and HISS is a double range-separated hybrid. An even number of electrons was relaxed without spin, and then tested for a lower magnetic state in r²SCAN, but in the hybrids only at saddles with a narrow gap. \"HSE06, relaxed\" is no single point, but has each structure converged again in HSE06. At each charge DFT relaxed starting structures about the site, and for a full shell that stayed there a learned potential proposed more. The lowest form at the site was taken, which needn't be the lowest in the cell. Where hops were searched, it then settled, step by step, into any lower minimum that it reaches with its electrons kept, either over less than 0.2 eV or, if that minimum is no hop away, by a way no higher than its lowest hop. Values are for the settled form unless they say otherwise. H was searched throughout one sphere, of radius 3.5 Å about an O, so its forms lie at different places. At +1 it's a hydroxyl. At −1 it was searched as H⁻ on metal, and separately as a hydroxyl beside two electrons that metals trap within 4.2 Å of the H, and a level takes the lower of those in each method unless it says otherwise. That second search mostly began by drawing two metals together as the O between them made way. It had no learned potential, hops or settling, so how fast its form arises is unknown, and charge 0 wasn't started from it. A hop moves an O or H by over 1.5 Å to another site, or changes what an H is bonded to. It keeps any trapped electrons at every minimum and saddle on its way, and in r²SCAN has a barrier back of at least 0.15 eV. Its barrier is r²SCAN's highest saddle over the start, with no zero-point energy or correction for images. Where it has several, those within 0.1 eV of that one were tested too, and some lower ones, as where its prefactor is large. Its rate adds the waiting time over any of them that lengthens the wait by a quarter or more in some method. An untested one may still be the slowest. A rate is along that one way, and counts no time in any minimum but the start. A hop's end may fall further. A single hop may be undone, so these aren't the activation energies of diffusion. Climbing-image nudged elastic bands (NEBs) ran towards the likeliest neighbouring minima. A saddle was sought at each hump, and any that converged was relaxed down both sides, until saddles, or NEBs with no hump, joined the two ends, or a few rounds had run. The lowest hops found are given, with each sort of end in turn. Rates are from harmonic transition-state theory with quantum modes and no thermal expansion, times Skodje and Truhlar's tunnelling factor for a parabolic barrier. A prefactor is one saddle's rate divided by exp(−barrier/kT), so it includes the zero-point energy, which the barrier leaves out. Every method's rate has r²SCAN's prefactor, in which any other mode within 15 cm⁻¹ of zero counts as 15. The modes are the whole cell's, at the lower cutoff. Structures and charges are r²SCAN's. In, Ga and Zn count as bonded to O within 2.65, 2.35 and 2.5 Å, and to H within 2.45, 2.2 and 2.25. A bond to O is broken or made if it passes that by 0.15 Å on both sides. Coordinates are in Å from the O, the vacant site, the H or the middle of two H.", "film's_making": "The film is modelled by 8 cubic, periodic and stoichiometric cells of 168 atoms, with no surface and no hydrogen of their own. A learned potential cooled each from a melt, at 270 K/ps from 1,900 to 700 K, at no pressure. r²SCAN relaxed the cells to zero pressure, though a cube keeps a shear stress of about 1 GPa, and aged them: it put a vacancy (neutral, and +2) or a proton at each O, or a hydride beside each metal atom, relaxed, undid that and relaxed again, and kept any form that was over 0.04 eV lower with no O–O or metal–metal bond. A wider search can still find lower ones. A sputtered or ALD film isn't made so, and its structure may differ.", "known_errors": "At 34 sites r²SCAN's search was repeated with twice the effort and another seed. Of their 50 lowest barriers, 37 stayed within 0.05 eV. The rest moved by a median of 24%, and three several-fold, mostly as the defect began in another form. At the full cutoff and with opposite finite differences, 12 hops' r²SCAN prefactors moved by 0.08 of a decade (root mean square; 20%), but the harmonic approximation itself wasn't tested. Converged again in cells eight times as large, in r²SCAN at the lower cutoff, 61 barriers moved by 0.10 eV (root mean square; 12% of their mean), and most where the defect rearranges the film widely. Nine more had saddles whose filled level lay over r²SCAN's conduction edge or within 0.3 eV of it, and at least four of those ionised. Even with their electrons kept at the defect, the nine fell by 25% on average (17% in HSE06 at those structures), and two by over 75%. At the same structures, 31 r²SCAN barriers differed in VASP by 0.05 eV (root mean square; 6%). Against the RPA at the same structures, 36 barriers of defects with H were on average 12% lower in r²SCAN, and 7 to 8% in HSE06 and DD-PBE0, while HISS's scattered by 12%. For 24 of bare vacancies, the root mean square difference was 5% in HSE06 and DD-PBE0, 10% in r²SCAN and 14% in HISS. ", "lab_check": "We found no measurement of single hops in a film, or of H⁻'s, so only H⁺'s long-range diffusion was tested. For H⁺ in crystalline In₂O₃, HSE06's diffusivity at 450 °C was 6 times the measured one, within our bar of 30 times, but its activation energy was 44% (0.21 eV) too high, which misses our bar of 25%. In amorphous InGaZnO₄, HSE06's diffusivity (a geometric mean of eight cells) was off from four measured ones by a factor of 12 (from the logarithms' root mean square), within the bar of 30, being about 12 times too low at 100 °C and 19 times too high at 400. Its activation energy was 54% (0.44 eV) over the slope through those four, which misses the bar of 25%, and the other methods' were 46 to 68% over. The search was widened after the first comparison, in which HSE06 had a factor of 14 and 61%. The four are from one study, by way of a later paper's figure, of films rich in H whose ratio we took to be 1:1:1, and don't lie on one line: deuterium's slope up to 200 °C is 0.89 eV, and H's from 300 °C is 1.29. In crystalline ZnO, where we set no bar as measured slopes disagree, HSE06's diffusivity at 300 °C was about 85 times two measured ones, which traps may lower. Models of films' anneals and transistors' drift that were built on like calculations have missed their tests against measurements.", "cell": {"atoms": "In24 Ga24 Zn24 O96", "side_Å": 12.9, "film's_density_g/cm³": 5.75}, "site": "cell 7, site 137, an O that was chosen at random, apart from its cell's others", "charges": [{"charge": "+1", "start": {"hydrogen_is": "a hydroxyl", "hydrogen": [{"nearest_O_Å": 0.975, "next_O_Å": 2.09, "between_those_O_Å": 3.01, "nearest_O's_metals": "Zn at 2.04 Å (6 O), Zn at 2.06 Å (4 O), In at 2.24 Å (6 O)", "Bader_charge_e": 0.59}]}, "search": "18 relaxations at neighbouring places, 22 NEBs and 25 saddles, after pooling with another search in this cell", "hops": [{"hop": "the proton moves to another O", "saddles_on_the_way": 1, "H_moves_Å": [1.2], "film's_change": {"furthest_move": "Zn by 0.89 Å", "move_over_0.5_Å": "1 Zn and 1 O", "bonds_broken": "1 Zn–O", "bonds_made": "1 Zn–O"}, "saddle": {"its_unstable_mode_moves_most": "H", "hydrogen": [{"nearest_O_Å": 1.22, "next_O_Å": 1.23, "between_those_O_Å": 2.38, "nearest_O's_metals": "Zn at 1.99 Å (5 O), In at 2.03 Å (4 O), Zn at 2.13 Å (6 O)", "Bader_charge_e": 0.6}], "atoms_within_3.5_Å_of_the_moving_H_xyz": "H 0.00 0.00 0.00; O -0.35 1.13 0.29; O -0.24 -1.18 -0.24; Zn -1.92 -0.08 -0.48; Zn 0.04 2.20 -1.34; In -0.46 -1.88 1.77; In 0.36 1.58 2.14; O 1.63 1.13 -1.93; O -1.46 0.95 -2.28; Zn 0.15 -2.46 -1.69; O -2.52 -0.70 1.71; O 1.78 -1.77 1.88; O 2.34 1.25 1.67; O -0.03 -0.21 3.15; In 3.18 -0.46 0.81; Ga 2.23 -0.52 -2.43; O 2.88 -1.48 -0.95", "imaginary_wavenumber_cm⁻¹": 992}, "end": {"hydrogen_is": "a hydroxyl", "hydrogen": [{"nearest_O_Å": 0.99, "next_O_Å": 1.82, "between_those_O_Å": 2.64, "nearest_O's_metals": "Zn at 2.05 Å (5 O), In at 2.08 Å (4 O), Zn at 2.27 Å (5 O)", "Bader_charge_e": 0.6}]}, "end_over_the_start_eV": {"r²SCAN": 0.5, "HSE06": 0.48, "DD-PBE0": 0.49, "HISS": 0.49, "HSE06, relaxed": 0.48}, "barrier_eV": {"r²SCAN": 0.7, "HSE06": 0.69, "DD-PBE0": 0.71, "HISS": 0.76, "HSE06, relaxed": 0.68}, "barrier's_range_across_methods": {"eV": 0.07, "percent_of_their_mean": 10}, "zero-point_change_eV": -0.13, "rates": {"100 °C": {"prefactor_THz": 7500.0, "log10_of_the_rate_per_second": {"r²SCAN": 6.4, "HSE06": 6.5, "DD-PBE0": 6.3, "HISS": 5.7, "HSE06, relaxed": 6.7}, "range_in_decades": 1.0, "H's_rate_over_D's": 4.3}, "250 °C": {"prefactor_THz": 2300.0, "log10_of_the_rate_per_second": {"r²SCAN": 8.6, "HSE06": 8.7, "DD-PBE0": 8.5, "HISS": 8.1, "HSE06, relaxed": 8.8}, "range_in_decades": 0.7, "H's_rate_over_D's": 3.0}, "400 °C": {"prefactor_THz": 1200.0, "log10_of_the_rate_per_second": {"r²SCAN": 9.9, "HSE06": 9.9, "DD-PBE0": 9.8, "HISS": 9.4, "HSE06, relaxed": 10.0}, "range_in_decades": 0.5, "H's_rate_over_D's": 2.4}}, "notes": ["Its prefactor is unusually large, as the modes are much softer at the saddle. The harmonic rate may be too high."]}, {"hop": "the proton moves to another O", "saddles_on_the_way": 1, "H_moves_Å": [2.3], "film's_change": {"furthest_move": "In by 1.44 Å", "move_over_0.5_Å": "1 In, 2 O and 1 Zn", "bonds_broken": "3 In–O and 2 Zn–O", "bonds_made": "4 In–O and 1 Ga–O"}, "saddle": {"its_unstable_mode_moves_most": "H", "hydrogen": [{"nearest_O_Å": 1.24, "next_O_Å": 1.25, "between_those_O_Å": 2.48, "nearest_O's_metals": "Ga at 1.87 Å (4 O), Zn at 2.06 Å (4 O), Zn at 2.24 Å (5 O)", "Bader_charge_e": 0.61}], "atoms_within_3.5_Å_of_the_moving_H_xyz": "H 0.00 0.00 0.00; O -0.56 0.86 -0.69; O 0.39 -0.77 0.91; Zn -1.12 0.16 1.79; Zn 0.77 2.33 0.37; Zn 0.71 -2.42 -0.21; O 2.35 1.02 -0.09; Ga -0.99 0.36 -2.44; O 0.02 1.77 2.22; O 1.69 -1.61 -1.65; In 2.35 -0.20 1.80; Zn -2.00 2.22 -0.09; O -2.76 -1.49 0.48; Ga 2.99 -0.54 -1.01; O -2.77 1.17 1.34; O -2.04 -1.17 -2.51; Ga -2.33 -2.33 -1.12", "imaginary_wavenumber_cm⁻¹": 1109}, "end": {"hydrogen_is": "a hydroxyl", "hydrogen": [{"nearest_O_Å": 0.976, "next_O_Å": 2.15, "between_those_O_Å": 3.07, "nearest_O's_metals": "Ga at 1.90 Å (4 O), Zn at 2.11 Å (4 O), Zn at 2.46 Å (5 O)", "Bader_charge_e": 0.6}]}, "end_over_the_start_eV": {"r²SCAN": 0.42, "HSE06": 0.36, "DD-PBE0": 0.34, "HISS": 0.28, "HSE06, relaxed": 0.36}, "barrier_eV": {"r²SCAN": 1.12, "HSE06": 1.1, "DD-PBE0": 1.11, "HISS": 1.12, "HSE06, relaxed": 1.11}, "barrier's_range_across_methods": {"eV": 0.02, "percent_of_their_mean": 2}, "zero-point_change_eV": -0.08, "rates": {"100 °C": {"prefactor_THz": 57.0, "log10_of_the_rate_per_second": {"r²SCAN": -1.4, "HSE06": -1.2, "DD-PBE0": -1.2, "HISS": -1.4, "HSE06, relaxed": -1.2}, "range_in_decades": 0.3, "H's_rate_over_D's": 6.2}, "250 °C": {"prefactor_THz": 15.0, "log10_of_the_rate_per_second": {"r²SCAN": 2.4, "HSE06": 2.5, "DD-PBE0": 2.5, "HISS": 2.4, "HSE06, relaxed": 2.5}, "range_in_decades": 0.2, "H's_rate_over_D's": 3.4}, "400 °C": {"prefactor_THz": 7.9, "log10_of_the_rate_per_second": {"r²SCAN": 4.5, "HSE06": 4.6, "DD-PBE0": 4.6, "HISS": 4.5, "HSE06, relaxed": 4.6}, "range_in_decades": 0.1, "H's_rate_over_D's": 2.6}}}, {"hop": "the proton moves to another O", "saddles_on_the_way": 2, "at_the_highest": "a rearrangement on the way", "H_moves_Å": [2.12], "film's_change": {"furthest_move": "In by 1.34 Å", "move_over_0.5_Å": "2 In and 2 O", "bonds_broken": "3 In–O and 1 Zn–O", "bonds_made": "4 In–O and 1 Ga–O"}, "saddle": {"its_unstable_mode_moves_most": "H", "hydrogen": [{"nearest_O_Å": 0.983, "next_O_Å": 2.02, "between_those_O_Å": 2.82, "nearest_O's_metals": "Ga at 1.96 Å (4 O), Ga at 2.00 Å (4 O), In at 2.50 Å (5 O)", "Bader_charge_e": 0.63}], "atoms_within_3.5_Å_of_the_moving_H_xyz": "H 0.00 0.00 0.00; O 0.92 0.27 -0.22; O -0.91 -1.39 1.15; Zn -0.93 2.15 0.07; O -2.07 0.72 -0.86; Ga 1.66 -1.30 -1.15; Zn -2.47 -0.21 1.11; In 1.84 -0.68 1.90; Ga 2.09 1.86 0.05; O -1.49 1.46 1.90; O 0.25 -2.21 -1.74; Zn -0.75 -2.81 -0.18; O 2.28 -2.00 0.43; O 0.78 3.01 0.51; O 1.35 1.02 2.99", "imaginary_wavenumber_cm⁻¹": 125}, "end": {"hydrogen_is": "a hydroxyl", "hydrogen": [{"nearest_O_Å": 0.984, "next_O_Å": 2.02, "between_those_O_Å": 2.95, "nearest_O's_metals": "Ga at 1.98 Å (4 O), Ga at 2.01 Å (4 O), In at 2.48 Å (5 O)", "Bader_charge_e": 0.62}]}, "end_over_the_start_eV": {"r²SCAN": 0.77, "HSE06": 0.74, "DD-PBE0": 0.74, "HISS": 0.73, "HSE06, relaxed": 0.74}, "barrier_eV": {"r²SCAN": 1.2, "HSE06": 1.28, "DD-PBE0": 1.3, "HISS": 1.37, "HSE06, relaxed": 1.28}, "barrier's_range_across_methods": {"eV": 0.17, "percent_of_their_mean": 14}, "zero-point_change_eV": -0.04, "rates": {"100 °C": {"prefactor_THz": 52.0, "log10_of_the_rate_per_second": {"r²SCAN": -2.5, "HSE06": -3.5, "DD-PBE0": -3.8, "HISS": -4.8, "HSE06, relaxed": -3.6}, "range_in_decades": 2.4, "H's_rate_over_D's": 1.3}, "250 °C": {"prefactor_THz": 44.0, "log10_of_the_rate_per_second": {"r²SCAN": 2.1, "HSE06": 1.3, "DD-PBE0": 1.1, "HISS": 0.4, "HSE06, relaxed": 1.3}, "range_in_decades": 1.7, "H's_rate_over_D's": 1.2}, "400 °C": {"prefactor_THz": 40.0, "log10_of_the_rate_per_second": {"r²SCAN": 4.6, "HSE06": 4.0, "DD-PBE0": 3.9, "HISS": 3.3, "HSE06, relaxed": 4.0}, "range_in_decades": 1.3, "H's_rate_over_D's": 1.2}}}]}, {"charge": "−1", "start": {"hydrogen_is": "H on metal", "hydrogen": [{"nearest_O_Å": 2.392, "its_metals": "Ga at 1.80 Å (4 O), Zn at 1.80 Å (4 O), Zn at 1.97 Å (4 O)", "Bader_charge_e": -0.5}]}, "search": "22 relaxations at neighbouring places, 15 NEBs and 20 saddles", "ionising": "It can give electrons to the conduction band, as it becomes a hydroxyl. In r²SCAN the lowest such way found has its top 0.99 eV over the start. That is only an upper bound, and has no rate, since the band lies well over its true edge at this k-point.", "hops": [{"hop": "H moves among the metals", "saddles_on_the_way": 1, "H_moves_Å": [3.06], "film's_change": {"furthest_move": "O by 1.30 Å", "move_over_0.5_Å": "2 O and 1 Zn", "bonds_broken": "1 In–O and 1 Zn–O", "bonds_made": "2 In–O and 1 Zn–O"}, "saddle": {"its_unstable_mode_moves_most": "H", "hydrogen": [{"nearest_O_Å": 2.276, "its_metals": "Zn at 1.72 Å (5 O), In at 1.86 Å (4 O)", "Bader_charge_e": -0.43}], "atoms_within_3.5_Å_of_the_moving_H_xyz": "H 0.00 0.00 0.00; Zn 0.61 1.61 0.00; In -1.18 -1.23 0.74; O 2.23 0.42 0.20; O -1.97 -0.48 -1.10; O 0.65 -2.03 1.46; O 0.09 1.30 2.32; Zn 2.16 -0.90 -1.29; In 1.64 -0.30 2.18; O -1.25 2.47 -0.09; Ga -0.90 -0.94 -2.52; O 0.63 -1.88 -2.16; O 0.85 2.45 -1.98; In -2.81 1.40 -1.02; O -2.66 -0.68 2.10", "imaginary_wavenumber_cm⁻¹": 68}, "end": {"hydrogen_is": "H on metal", "hydrogen": [{"nearest_O_Å": 2.096, "its_metals": "In at 1.78 Å (4 O), In at 2.07 Å (6 O)", "Bader_charge_e": -0.41}]}, "end_over_the_start_eV": {"r²SCAN": 0.29, "HSE06": 0.25, "DD-PBE0": 0.23, "HISS": 0.18, "HSE06, relaxed": 0.25}, "barrier_eV": {"r²SCAN": 0.5, "HSE06": 0.48, "DD-PBE0": 0.48, "HISS": 0.46, "HSE06, relaxed": 0.49}, "barrier's_range_across_methods": {"eV": 0.04, "percent_of_their_mean": 9}, "zero-point_change_eV": 0.03, "rates": {"100 °C": {"prefactor_THz": 0.65, "log10_of_the_rate_per_second": {"r²SCAN": 5.1, "HSE06": 5.3, "DD-PBE0": 5.3, "HISS": 5.6, "HSE06, relaxed": 5.2}, "range_in_decades": 0.6, "H's_rate_over_D's": 1.0}, "250 °C": {"prefactor_THz": 0.76, "log10_of_the_rate_per_second": {"r²SCAN": 7.1, "HSE06": 7.2, "DD-PBE0": 7.3, "HISS": 7.5, "HSE06, relaxed": 7.1}, "range_in_decades": 0.4, "H's_rate_over_D's": 1.0}, "400 °C": {"prefactor_THz": 0.81, "log10_of_the_rate_per_second": {"r²SCAN": 8.2, "HSE06": 8.3, "DD-PBE0": 8.3, "HISS": 8.5, "HSE06, relaxed": 8.2}, "range_in_decades": 0.3, "H's_rate_over_D's": 1.0}}}, {"hop": "H moves among the metals", "saddles_on_the_way": 1, "H_moves_Å": [3.24], "film's_change": {"furthest_move": "Zn by 0.77 Å", "move_over_0.5_Å": "2 Zn, 3 O and 1 In", "bonds_broken": "1 In–O and 3 Zn–O", "bonds_made": "1 In–O and 4 Zn–O"}, "saddle": {"its_unstable_mode_moves_most": "H", "hydrogen": [{"nearest_O_Å": 2.258, "its_metals": "Ga at 1.76 Å (4 O), Zn at 2.17 Å (4 O), In at 2.25 Å (5 O)", "Bader_charge_e": -0.5}], "atoms_within_3.5_Å_of_the_moving_H_xyz": "H 0.00 0.00 0.00; Ga -0.22 -1.68 -0.51; Zn 1.24 0.70 1.64; In -2.03 0.35 0.91; O -1.17 -1.54 1.17; O 0.15 -0.76 -2.13; O 1.59 1.64 -0.23; Ga 1.12 0.81 -1.84; O -0.55 1.56 1.83; Zn 0.05 2.76 0.41; O 1.22 -2.84 -0.29; O -0.31 1.94 -2.52; O -3.17 0.00 -0.84; O 2.61 -0.63 1.95; O -1.69 -2.67 -1.18; Zn 2.81 -1.98 0.48", "imaginary_wavenumber_cm⁻¹": 423}, "end": {"hydrogen_is": "H on metal", "hydrogen": [{"nearest_O_Å": 2.455, "its_metals": "Zn at 1.73 Å (4 O), In at 1.88 Å (5 O)", "Bader_charge_e": -0.47}]}, "end_over_the_start_eV": {"r²SCAN": -1.1, "HSE06": -1.0, "DD-PBE0": -0.99, "HISS": -0.92, "HSE06, relaxed": -1.0}, "barrier_eV": {"r²SCAN": 0.56, "HSE06": 0.62, "DD-PBE0": 0.64, "HISS": 0.77, "HSE06, relaxed": 0.62}, "barrier's_range_across_methods": {"eV": 0.21, "percent_of_their_mean": 33}, "zero-point_change_eV": -0.05, "rates": {"100 °C": {"prefactor_THz": 74.0, "log10_of_the_rate_per_second": {"r²SCAN": 6.3, "HSE06": 5.5, "DD-PBE0": 5.2, "HISS": 3.5, "HSE06, relaxed": 5.5}, "range_in_decades": 2.9, "H's_rate_over_D's": 1.5}, "250 °C": {"prefactor_THz": 58.0, "log10_of_the_rate_per_second": {"r²SCAN": 8.4, "HSE06": 7.8, "DD-PBE0": 7.6, "HISS": 6.3, "HSE06, relaxed": 7.8}, "range_in_decades": 2.0, "H's_rate_over_D's": 1.4}, "400 °C": {"prefactor_THz": 52.0, "log10_of_the_rate_per_second": {"r²SCAN": 9.5, "HSE06": 9.1, "DD-PBE0": 8.9, "HISS": 7.9, "HSE06, relaxed": 9.1}, "range_in_decades": 1.6, "H's_rate_over_D's": 1.4}}}], "notes": ["The search also has a saddle that r²SCAN converged from a structure to which HSE06 had carried a higher one."]}], "note_on_the_runs": "A run of rough relaxations has up to four, with the time of all and the steps of the longest.", "run_times": ["rough r²SCAN relaxations of a search, in our DFT code, 11 runs (169 atoms): 185 to 451 s each on 8 vCPUs (AMD EPYC).", "rough r²SCAN bands, with their saddles and descents, in our DFT code, 37 runs (169 atoms): 124 to 2,968 s each on 8 vCPUs (AMD EPYC, Intel Xeon).", "a rough r²SCAN saddle and its descents, in our DFT code, 2 runs (169 atoms): 270 to 429 s each on 4 vCPUs (AMD EPYC).", "r²SCAN saddle search and single point, in our DFT code, 7 runs (169 atoms): 186 to 541 s each on 8 vCPUs (AMD EPYC).", "single points in HSE06, DD-PBE0, HISS, with the search for lower states, in our DFT code, 3 runs (169 atoms): 38 to 44 s each on one H100.", "HSE06 saddle search and single point, in our DFT code, 2 runs (169 atoms): 30 to 35 s each on one H100.", "r²SCAN relaxation and single point, in our DFT code, 5 runs (169 atoms): 182 to 265 s each on 8 vCPUs (AMD EPYC, Intel Xeon).", "HSE06 relaxation and single point, in our DFT code (169 atoms): 24 s on one H100.", "the whole cell's rough r²SCAN force constants, by finite differences, in our DFT code, 5 runs (169 atoms): 167 to 196 s each on one H200.", "the whole cell's rough r²SCAN force constants, by finite differences, in our DFT code, 2 runs (169 atoms): 177 to 236 s each on one H100.", "single points in HSE06, DD-PBE0, HISS, with the search for lower states, in our DFT code, 7 runs (169 atoms): 37 to 46 s each on one H200.", "HSE06 saddle search and single point, in our DFT code, 4 runs (169 atoms): 27 to 65 s each on one H200.", "HSE06 relaxation and single point, in our DFT code, 4 runs (169 atoms): 21 to 28 s each on one H200."]}